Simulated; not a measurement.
{"formula": "Ir", "space_group": "Fm-3m", "property": "the elastic constants, and the bulk, shear and Young's moduli", "method": {"name": "small strains, starting from the crystal as relaxed in r²SCAN", "program": "our DFT code", "run_in": "r²SCAN", "as_run": ["Our DFT code strained the relaxed crystal, in r²SCAN."], "in_general": "The cell is strained slightly along each independent direction, its atoms are relaxed, and the elastic constants are read from the stresses, in the ground state's own method and magnetic order. The moduli are Hill's means for a dense polycrystal at 0 K. They say how a perfect crystal gives at first, and nothing of when it yields or breaks. Our DFT code, VASP or ABINIT gives the forces and stresses, and our own scripts fit the constants to them. Outside our DFT code they also relax the atoms, and they correct VASP's stress for its cutoff."}, "notes": ["Our DFT code strained the relaxed crystal, in r²SCAN."], "values": {"bulk_modulus_in_GPa": 380, "shear_modulus_in_GPa": 239, "Young's_modulus_in_GPa": 593}, "structure": {"cell": {"a": 3.844}, "sites": [["Ir", "4a", 0, 0, 0]], "relaxed_in": "r²SCAN", "starting_structure": "a measured one from the Crystallography Open Database"}, "notes_on_the_results": {"notes": ["Elastic constants in GPa (atoms relaxed under strains of about 2%): C₁₁ = 635, C₁₂ = 252, C₄₄ = 277.", "A polycrystal, by Hill's mean: bulk modulus 380 GPa, shear modulus 239 GPa, Young's modulus 593 GPa, Poisson's ratio 0.24."]}, "run_times": {"this_calculation": ["Our DFT code, r²SCAN relaxation in a fixed cell for the elastic constants, 2 runs (1 atom, 30×30×30 k-mesh, 1 step): 14 s each on 16 vCPUs (AMD EPYC)."]}}